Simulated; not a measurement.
{"formula": "K2Mo2O7", "space_group": "C2/m", "property": "electric field gradients and quadrupole couplings", "method": {"name": "r²SCAN", "program": "dft", "known_error": "In our tests on 74 crystals, 83 quadrupole couplings of various elements lay typically 10% from the measured ones, and within 25% four times in five, though small ones can be far off."}, "notes": ["The gradients are for atoms at rest. Vzz is the tensor's principal value of largest size. A coupling is the size of eQVzz/h, for the isotope's tabulated quadrupole moment Q (Stone, IAEA, INDC(NDS)-0833, 2021). A site's number counts its element's sites in the structure's order.", "The remaining notes are on the crystal's structure and ground state.", "In a wide-gap oxide of Ti, V, Nb, Ta, Mo or W, the gap in r²SCAN is typically 0 to 15% below the measured edge of absorption, by our tests."], "caution": "Some of these results are doubtful; see the notes after them.", "values": {"sites": {"K": {"Vzz_1e21_V_per_m2": 0.82, "asymmetry": 0.93, "Vzz_axis": "along c", "isotope": "39K", "quadrupole_coupling_size_MHz": 1.2, "highest_NQR_line_MHz": 0.68}, "Mo": {"Vzz_1e21_V_per_m2": 3.95, "asymmetry": 0.26, "isotope": "95Mo", "quadrupole_coupling_size_MHz": 2.1, "highest_NQR_line_MHz": 0.622}, "O1": {"Vzz_1e21_V_per_m2": 6.15, "asymmetry": 0.03, "isotope": "17O", "quadrupole_coupling_size_MHz": 3.81, "highest_NQR_line_MHz": 1.14}, "O2": {"Vzz_1e21_V_per_m2": -2.64, "asymmetry": 0.81, "isotope": "17O", "quadrupole_coupling_size_MHz": 1.63, "highest_NQR_line_MHz": 0.445}, "O3": {"Vzz_1e21_V_per_m2": -2.69, "asymmetry": 0.82, "isotope": "17O", "quadrupole_coupling_size_MHz": 1.66, "highest_NQR_line_MHz": 0.453}}}, "structure": {"cell": {"a": 7.951, "b": 10.371, "c": 5.496, "beta": 101.41}, "sites": [["K", "4g", 0, 0.3056, 0], ["Mo", "4i", 0.2187, 0, 0.4158], ["O", "2c", 0, 0, 0.5], ["O", "4i", 0.374, 0, 0.6866], ["O", "8j", 0.2382, 0.137, 0.2416]], "relaxed_in": "r²SCAN", "starting_structure": "a calculated one from the Alexandria database"}, "ground_state": {"method": "r²SCAN", "program": "dft", "energy_above_hull_meV_per_atom": 32, "magnetic_order": "none"}, "notes_on_the_results": {"notes": ["Where the asymmetry is near 1, Vzz's sign and axis say little.", "The remaining notes are on the crystal's structure and ground state.", "The crystal lies 32 meV per atom above another structure of this formula, a measured one (COD 1530332) in space group P-1."]}, "run_times": {"this_property": ["r²SCAN single point with electric field gradients (11 atoms, 200 k-points): 25 s on 4 vCPUs (Intel Xeon)."]}}